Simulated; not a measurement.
{"formula": "TlBa2Nb3O10", "space_group": "P4/mmm", "property": "relaxed structure and formation energy", "method": {"name": "r²SCAN", "program": "our DFT code", "known_error": "On oxides and halides in our tests, it missed measured formation enthalpies by 0.07 eV per atom and volumes by 1% on average. Its competing phases and elements may have used any of our builds. Put on one zero, their energies agreed within 0.13 meV per atom in nine of ten, but about one magnetic run in fifty ended in another state."}, "notes": ["A learned potential took the relaxation's first steps, and DFT finished it. No distortion of lower symmetry was looked for, except any that an order of spins or orbitals brings, so the crystal may be unstable against one.", "The values with spin–orbit coupling rest on a further run, with no atom moved. All the others leave it out. In our tests on six compounds, our DFT code and VASP differed by 0.01 eV per atom on average in the coupling's effect on the formation energy.", "The hull is built from a list of measured and predicted phases of these elements, in the same method. Most of those were relaxed by a learned potential and then loosely by DFT, which in a few left the potential's cell as it was.", "In our tests the cohesive energies of 22 transition metals missed by 0.4 eV per atom on average, and a compound carries its elements' errors in proportion.", "Without spin–orbit coupling, which lowers free atoms of Tl, Pb, Bi and Po, the cohesive energy is too high.", "A label such as Nb1 counts that element's sites, in the structure's order.", "The formation energy is relative to hcp Tl, bcc Ba, bcc Nb and O₂ molecules.", "Our list of phases has no other structure of this formula, so none was compared.", "The gap in r²SCAN is typically 20 to 30% too narrow, by our tests."], "values": {"formation_energy_eV_per_atom": -2.9, "energy_above_hull_meV_per_atom": 17, "cohesive_energy_eV_per_atom": 6.27, "band_gap_eV": 1.93, "gap_is_direct": false, "least_direct_gap_eV": 2.33, "density_g_per_cm3": 6.23, "volume_Å3_per_atom": 15.29, "magnetic_order": "none", "formation_energy_with_spin_orbit_eV_per_atom": -2.887, "band_gap_with_spin_orbit_eV": 1.93, "least_direct_gap_with_spin_orbit_eV": 2.28, "dimensions_of_bonding": 3, "is_polar": false, "nearest_neighbours_Å": {"Nb–O": 1.76, "Ba–O": 2.77, "Tl–O": 3.15}, "neighbours": {"Tl": "8 O at 3.15 Å [distorted TlO₈ cube]", "Ba": "12 O (4 at 2.77, 4 at 2.82 and 4 at 3.02 Å) [BaO₁₂ cuboctahedron]", "Nb1": "6 O (2 at 1.97 and 4 at 1.98 Å) [NbO₆ octahedron]", "Nb2": "6 O (1 at 1.76, 4 at 2.02 and 1 at 2.65 Å)", "O1": "2 Nb at 1.98 Å (180° apart) and 4 Ba at 3.02 Å", "O2": "1 Nb at 1.76 Å and 4 Tl at 3.15 Å", "O3": "2 Nb at 1.97 and 2.65 Å and 4 Ba at 2.82 Å", "O4": "2 Nb at 2.02 Å (157° apart) and 2 Ba at 2.77 Å"}, "shortest_distances_of_other_pairs_Å": {"Ba–Nb": 3.61, "Tl–Tl": 3.96, "Ba–Ba": 3.96, "Nb–Nb": 3.96}, "lowest_mixture_of_other_formulas": [{"formula": "BaNb2O6", "space_group": "P2_1/c", "share_of_atoms": 0.5, "formation_energy_eV_per_atom": -3.121, "structure_is_from": "the Materials Project"}, {"formula": "Ba5Nb4O15", "space_group": "P-3m1", "share_of_atoms": 0.333, "formation_energy_eV_per_atom": -3.21, "structure_is_from": "the Materials Project"}, {"formula": "Tl3NbO4", "space_group": "Imm2", "share_of_atoms": 0.167, "formation_energy_eV_per_atom": -1.718, "structure_is_by_analogy": true}], "energy_above_that_mixture_meV_per_atom": 17}, "structure": {"cell": {"a": 3.959, "c": 15.612}, "sites": [["Tl", "1a", 0, 0, 0], ["Ba", "2g", 0, 0, 0.3543], ["Nb", "1d", 0.5, 0.5, 0.5], ["Nb", "2h", 0.5, 0.5, 0.2045], ["O", "2e", 0, 0.5, 0.5], ["O", "2h", 0.5, 0.5, 0.092], ["O", "2h", 0.5, 0.5, 0.3739], ["O", "4i", 0, 0.5, 0.2303]], "relaxed_in": "r²SCAN", "before_relaxation": {"source": "a calculated one, made by putting other elements into a structure from the Materials Project or the Crystallography Open Database and relaxing it with the learned potential PET-OMat", "space_group": "P4/mmm", "cell": {"a": 4.01, "c": 15.994}, "sites": [["Tl", "1a", 0, 0, 0], ["Ba", "2g", 0, 0, 0.3556], ["Nb", "1d", 0.5, 0.5, 0.5], ["Nb", "2h", 0.5, 0.5, 0.2069], ["O", "2e", 0, 0.5, 0.5], ["O", "2h", 0.5, 0.5, 0.0948], ["O", "2h", 0.5, 0.5, 0.3746], ["O", "4i", 0, 0.5, 0.2326]]}}, "notes_on_the_results": {"notes": ["Through its 8 O, Tl shares faces with 4 Tl, edges with 4 Tl, and corners with 8 Nb. Through its 12 O, Ba shares faces with 5 Ba and 8 Nb, and corners with 8 Ba. Through its 6 O, Nb1 shares faces with 8 Ba, and corners with 6 Nb (Nb–O–Nb 180°). Through its 6 O, Nb2 shares faces with 4 Ba, and corners with 4 Tl and 5 Nb (Nb–O–Nb 157 to 180°).", "No moments survive from a start with parallel spins.", "The band gap is indirect, from M to Z. The least direct gap lies at Z."]}, "run_times": {"relaxation_and_ground_state": ["The learned potential PET-MAD, first guess at the structure, which DFT may not use (16 atoms): 12 s on 4 vCPUs (AMD EPYC).", "Our DFT code, r²SCAN single point, 2 runs (16 atoms, 32 k-points): 5 s and 13 s (spin-polarised) on 4 vCPUs.", "Our DFT code, r²SCAN relaxation, 2 runs (16 atoms): 12 s (32 k-points, 7 steps) and 16 s (196 k-points, 2 steps) on 4 vCPUs (Intel Xeon 6975P-C).", "Our DFT code, r²SCAN single point with band energies, 2 runs (16 atoms, 32 k-points): 5 s (bands at 6 k-points) and 10 s (bands at 41 k-points) on 4 vCPUs.", "Our DFT code, r²SCAN+SOC single point with band energies (16 atoms, 32 k-points, bands at 10 k-points): 15 s on 4 vCPUs (AMD EPYC 9R45).", "Together these used 5.9 vCPU-minutes."]}}